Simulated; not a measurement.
{"formula": "IrSbS", "space_group": "Pca2_1", "property": "Mössbauer parameters", "of": {"nucleus": "193Ir"}, "method": {"name": "r²SCAN", "program": "dft", "known_error": "These runs use's own PAW data, which differ from the ground state's."}, "notes": ["Spin–orbit coupling is left out, which can move the gradients at and beside Ir and Sb. In our tests it moved some heavy elements' by next to nothing, and Bi's in Bi₂Se₃ by over half.", "The remaining notes are on the crystal's structure and ground state.", "The gap in r²SCAN is typically 20 to 30% too narrow, by our tests."], "structure": {"cell": {"a": 6.079, "b": 6.066, "c": 6.079}, "sites": [["Ir", "4a", 0.0093, 0.2347, 0], ["Sb", "4a", 0.1194, 0.6344, 0.1166], ["S", "4a", 0.118, 0.1266, 0.3795]], "relaxed_in": "r²SCAN", "starting_structure": "a calculated one from the Materials Project"}, "values": {"sites": {"Ir": {"isomer_shift_mm_per_s": -0.71, "quadrupole_splitting_mm_per_s": -1.1, "Vzz_1e21_V_per_m2": -6.85, "asymmetry": 0.51, "Vzz_axis": "at 49° to its shortest bond (to S)"}}}, "ground_state": {"method": "r²SCAN", "program": "dft", "energy_above_hull_meV_per_atom": 0, "magnetic_order": "none"}, "notes_on_the_results": {"notes": ["The parameters are for atoms at rest. Velocities are for the γ ray of 73 keV. The splitting has the sign of eQVzz, for the ground level's tabulated quadrupole moment Q of +751 mb (Stone, IAEA, INDC(NDS)-0833, 2021).", "By Löwdin's projections in the DFT code, Ir's d orbitals hold 8.07 electrons, and dxy + dx²−y² − (dxz + dyz)/2 − dz² is −0.13, with z along the axis of Vzz. These counts move charge from anions to cations, so they compare only between sites with like neighbours, and to about 0.03 electron. A positive imbalance makes Vzz more positive, but uneven p orbitals, which aren't counted, often outweigh it.", "The isomer shift is against Ir metal, from the density at the nucleus by a straight line that is fitted to the measured shifts of 7 sites. So few sites make the known error itself unsure, and five of them are complex ions, which we calculated in salts of our own choice."]}, "run_times": {"this_property": ["r²SCAN single point with electric field gradients (12 atoms, 200 k-points): 39 s on 4 vCPUs (Intel Xeon).", "r²SCAN single point (12 atoms, 200 k-points): 25 s on 4 vCPUs (AMD EPYC).", "Together these used 4.3 vCPU-minutes."]}}